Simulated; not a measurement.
{"material": "amorphous In₆₀W₁₈Al₁₁Hf₁₁ oxide", "family": "amorphous oxide semiconductors", "design": {"base": "In", "second": "Hf", "second_percent": 11, "third": "W", "third_percent": 18, "fourth": "Al", "fourth_percent": 11}, "nominal_atomic_percent": {"Al": 3.89, "Hf": 3.89, "In": 21.24, "O": 64.6, "W": 6.37}, "method": "One cell of this glass, which learned potentials quenched from the melt and DFT then relaxed. One cell's values scatter about the glass's. Springs kept the hot anions from pairing. So fast a quench leaves more disorder than a real glass has, and the composition may really crystallise or unmix. VASP then calculated the cells in r²SCAN+rVV10 at one k-point, without spin. A cell counts as relaxed if no force is over 0.15 eV/Å. A learned potential proposes how the ions follow a strain or a field, and directions in which it slides are pinned. That can leave one cell's modulus a fifth too high. The moduli are Voigt's averages, an upper bound. Neighbours are counted within 1.32 times the cation's usual distance to its three nearest anions, and their means are over the cations. The mean bond length averages each kind of bond's median. The formation energy is from the elements' crystals and molecules, whose runs had their own cutoff and k-meshes, with no correction. The electrons' responses are plain r²SCAN's. The spectrum is of independent electrons on a finer mesh, with the empty bands raised by HSE06's shift. Tauc's line is fitted where α is 30,000 to 200,000 per cm, and no gap is given where it ends well below the cells' lowest transitions. The index is at 633 nm, from ε∞ in a finite field, with that spectrum's dispersion.", "check_against_measurements": {"summary": "Against measurements on dense films and bulk glasses of oxides and oxynitrides, this method's mean error, and its root-mean-square error in a change, were: density 1% low and 5% (45 cases); Young's modulus 18% low and 21% (29 cases); index 1% high and 3% (34 cases); dielectric constant κ 3% low and 37% (76 cases); Tauc gap 13% low and 23% (31 cases, and 1 with no value). Over amorphous materials of all sorts, they were 1% high and 2% for 50 bond lengths, and 1% high and 13% for 53 coordination numbers. No formation energy or thermal conductivity was compared.", "properties": {"density": {"bar": "met", "least_change_taken_as_resolved": "12%"}, "Young's modulus": {"bar": "missed, with an error in a change of 21% (23% among films), against a bar of 11% and 64% for predicting no change", "least_change_taken_as_resolved": "26%"}, "refractive index": {"bar": "missed, with an error in a change of 4.1% among films, against a bar of 3.5% and 19% for predicting no change", "least_change_taken_as_resolved": "7%"}, "dielectric constant κ": {"bar": "missed, with an error in a change of 37% (45% among films), against a bar of 15% and 90% for predicting no change", "least_change_taken_as_resolved": "57%"}, "mean bond length": {"bar": "missed, with an error in a change of 2.7% among films, against a bar of 2% and 22% for predicting no change", "least_change_taken_as_resolved": "4%"}, "mean coordination number": {"bar": "missed, with an error in a change of 13% (15% among films), against a bar of 10% and 69% for predicting no change", "least_change_taken_as_resolved": "17%"}}}, "atoms_in_the_cell": {"Al": 4, "Hf": 4, "In": 22, "O": 65, "W": 6}, "density_g_per_cm3": 6.993, "youngs_modulus_gpa": 96.862, "mean_coordination": 5.583, "mean_bond_length_angstrom": 2.08, "formation_energy_ev_per_atom": -2.259, "static_dielectric_constant": 16.108, "refractive_index": 2.06, "tauc_gap_ev": 3.588, "bulk_modulus_gpa": 92.426, "shear_modulus_gpa": 36.542, "electronic_dielectric_constant": 4.058, "hse06_gap_between_levels_at_gamma_ev": 3.315, "failures": [], "structure_from_the_learned_potential": {"cubic_cell_side_angstrom": 10.974, "positions_angstrom": {"Al": [[2.684, 3.768, 0.247], [10.056, 7.8, 8.802], [8.341, 6.241, 4.354], [4.281, 9.866, 6.887]], "Hf": [[5.279, 1.563, 7.504], [10.219, 3.847, 5.709], [6.936, 7.633, 7.436], [5.867, 2.788, 10.65]], "In": [[10.131, 8.473, 2.806], [8.549, 10.163, 9.858], [6.465, 4.623, 6.109], [0.972, 4.407, 8.717], [0.881, 3.673, 2.845], [10.171, 10.57, 6.625], [7.021, 0.211, 1.697], [1.543, 9.078, 8.304], [10.025, 0.897, 3.532], [2.076, 9.777, 4.284], [0.818, 9.743, 0.508], [7.07, 7.831, 1.502], [4.749, 10.521, 10.144], [8.527, 2.162, 7.763], [1.206, 6.367, 0.156], [8.386, 3.556, 2.382], [5.449, 4.897, 2.922], [1.636, 1.495, 6.093], [3.095, 4.269, 5.877], [0.402, 6.886, 5.781], [3.829, 7.208, 5.596], [2.292, 1.241, 8.998]], "O": [[7.994, 9.521, 0.815], [10.434, 2.849, 1.283], [9.073, 1.055, 10.809], [3.117, 0.758, 4.17], [1.428, 3.339, 4.888], [8.337, 3.798, 6.46], [5.196, 4.618, 10.121], [0.166, 5.103, 6.98], [3.462, 0.614, 7.027], [0.542, 8.357, 4.303], [2.7, 9.024, 6.418], [10.054, 3.088, 3.76], [3.699, 8.403, 3.801], [6.842, 10.042, 3.426], [8.767, 0.161, 8.054], [1.937, 1.934, 2.09], [6.352, 0.738, 10.814], [6.86, 1.17, 6.116], [4.149, 3.289, 3.556], [4.323, 1.708, 9.419], [1.515, 2.875, 10.228], [2.121, 2.981, 7.542], [10.772, 4.963, 10.466], [7.984, 3.825, 10.378], [0.727, 0.654, 10.649], [8.204, 1.522, 2.687], [2.738, 5.12, 9.964], [5.074, 8.179, 6.926], [9.235, 6.208, 9.003], [5.132, 9.194, 0.892], [8.914, 10.798, 4.946], [9.982, 5.722, 4.652], [6.028, 5.806, 7.957], [4.874, 3.264, 6.508], [5.168, 10.309, 5.413], [2.997, 7.205, 0.979], [2.19, 6.067, 5.136], [2.567, 9.662, 1.922], [1.908, 4.764, 1.502], [4.903, 0.696, 2.129], [2.703, 10.112, 9.831], [10.497, 9.283, 9.783], [7.454, 9.138, 6.146], [0.22, 7.843, 1.162], [4.036, 2.841, 0.839], [7.491, 6.577, 10.921], [10.63, 8.411, 7.135], [10.613, 10.393, 2.194], [4.882, 5.487, 4.935], [10.193, 2.792, 9.035], [8.338, 7.553, 3.178], [8.221, 8.428, 8.712], [6.652, 2.46, 8.672], [5.419, 10.433, 8.189], [10.33, 1.981, 6.403], [7.595, 6.529, 5.926], [3.386, 5.757, 7.505], [0.956, 0.086, 7.74], [0.903, 7.226, 9.14], [5.333, 6.946, 2.282], [9.202, 5.293, 1.465], [4.519, 7.443, 9.615], [6.433, 3.592, 1.545], [7.385, 4.82, 3.858], [0.596, 0.15, 4.894]], "W": [[8.823, 5.36, 10.62], [4.434, 5.831, 9.006], [10.543, 2.038, 10.668], [3.88, 8.347, 1.932], [6.97, 10.522, 5.163], [3.627, 1.767, 2.741]]}}, "structure_relaxed_by_dft": {"cubic_cell_side_angstrom": 10.924, "positions_angstrom": {"Al": [[2.677, 3.907, 0.3], [9.933, 7.815, 8.771], [8.262, 6.199, 4.333], [4.2, 9.771, 6.896]], "Hf": [[5.301, 1.386, 7.376], [10.146, 3.871, 5.743], [6.86, 7.646, 7.387], [5.854, 2.672, 10.567]], "In": [[9.845, 8.63, 2.652], [8.422, 10.197, 9.867], [6.409, 4.566, 6.075], [0.981, 4.505, 8.689], [0.901, 3.769, 2.94], [10.112, 10.502, 6.613], [7.025, 0.148, 1.708], [1.508, 9.014, 8.271], [10.081, 0.973, 3.551], [1.779, 9.78, 3.786], [0.896, 9.721, 0.398], [7.034, 7.679, 1.458], [4.728, 10.404, 10.231], [8.515, 2.181, 7.79], [1.082, 6.393, 0.213], [8.397, 3.515, 2.378], [5.407, 4.705, 2.869], [1.568, 1.482, 6.211], [3.081, 4.216, 5.9], [0.354, 6.916, 5.679], [3.716, 7.146, 5.514], [2.306, 1.237, 9.049]], "O": [[8.23, 9.381, 1.101], [10.397, 2.936, 1.357], [9.194, 1.056, 10.834], [3.257, 0.451, 3.824], [1.459, 3.263, 4.915], [8.31, 3.876, 6.542], [5.201, 4.466, 9.946], [0.167, 5.159, 6.947], [3.357, 0.611, 7.141], [0.323, 8.354, 4.191], [2.657, 8.892, 6.506], [10.012, 3.11, 3.8], [3.532, 8.313, 3.726], [6.514, 10.165, 3.51], [8.707, 0.163, 8.017], [1.949, 2.05, 2.134], [6.638, 0.462, 10.629], [7.075, 1.353, 6.062], [4.366, 2.969, 3.605], [4.345, 1.577, 9.511], [1.549, 2.968, 10.25], [2.101, 3.025, 7.591], [10.661, 4.926, 10.437], [7.944, 3.743, 10.217], [0.836, 0.752, 10.665], [8.211, 1.455, 2.719], [2.749, 5.197, 9.941], [5.074, 8.162, 6.664], [9.14, 6.197, 8.93], [5.282, 9.038, 0.954], [8.925, 10.653, 4.815], [9.908, 5.657, 4.598], [5.988, 5.782, 7.858], [4.845, 3.169, 6.548], [5.224, 10.718, 5.757], [2.975, 7.158, 0.876], [2.098, 5.98, 5.038], [2.693, 9.614, 1.725], [1.851, 4.861, 1.551], [4.819, 0.728, 1.511], [2.652, 9.971, 9.845], [10.393, 9.282, 9.76], [7.395, 9.204, 6.163], [0.203, 7.911, 1.206], [4.053, 3.077, 0.921], [7.294, 6.481, 10.766], [10.519, 8.379, 7.1], [0.027, 10.428, 2.318], [4.784, 5.36, 4.884], [10.225, 2.787, 8.978], [8.182, 7.527, 3.2], [8.115, 8.43, 8.741], [6.604, 2.302, 8.628], [5.308, 10.229, 8.262], [10.249, 1.96, 6.357], [7.544, 6.536, 5.896], [3.354, 5.76, 7.462], [0.883, 0.091, 7.803], [0.811, 7.173, 9.129], [5.258, 6.763, 2.262], [9.023, 5.34, 1.413], [4.615, 7.413, 9.54], [6.493, 3.443, 1.492], [7.326, 4.747, 3.849], [0.644, 0.186, 4.916]], "W": [[8.704, 5.32, 10.507], [4.428, 5.79, 8.954], [10.583, 2.148, 10.664], [3.905, 8.201, 1.905], [7.028, 10.627, 5.179], [3.666, 1.677, 2.568]]}}, "run_times": ["melt and quench on the learned potential PET-MAD-S 1.6 (with VASP's single points, to correct its pressure), 6 runs (96 to 101 atoms): 2,743 to 3,484 s each on 16 vCPUs (AMD EPYC).", "r²SCAN+rVV10 relaxation in VASP, 6 runs (96 to 101 atoms): 1,017 to 9,132 s each on 16 vCPUs (AMD EPYC, Intel Xeon).", "r²SCAN response to a field in VASP, 4 runs (96 to 101 atoms): 1,482 to 2,402 s each on 16 vCPUs (AMD EPYC).", "r²SCAN+rVV10 force constants in VASP, 4 runs (96 to 101 atoms): 687 to 1,541 s each on 16 vCPUs (AMD EPYC, Intel Xeon).", "r²SCAN+rVV10 elastic constants in VASP, 6 runs (96 to 101 atoms): 1,521 to 2,824 s each on 16 vCPUs (AMD EPYC, Intel Xeon).", "HSE06 levels in VASP, 4 runs (96 to 101 atoms): 233 to 386 s each on 16 vCPUs (AMD EPYC, Intel Xeon).", "r²SCAN optical spectrum in VASP, 4 runs (96 to 101 atoms): 1,301 to 2,868 s each on 16 vCPUs (AMD EPYC, Intel Xeon)."]}